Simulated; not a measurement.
{"formula": "Pd6Cu2Ag", "space_group": "Fmmm", "property": "Bader charges", "method": {"name": "r²SCAN, with Bader's analysis of the density", "program": "our DFT code", "known_error": "In our tests on over 100 crystals, our DFT code's and VASP's mean charges of an element differed by 0.01 e in the median, and by about 0.3 e at most, in perchlorates, where our DFT code's match a calculation with all the electrons."}, "notes": ["A Bader charge is not an oxidation state: in a salt it's usually smaller, and in an alloy it also counts how the atoms share the space.", "Our own script averages the atoms' charges, and gives any maximum of the density on a bond between two like atoms of a non-metal or metalloid to those atoms.", "Electrons between the atoms, as in an electride, count as an atom's unless the density has a maximum there."], "values": {"mean_charges_e": {"Pd": -0.1, "Cu": 0.27, "Ag": 0.09}, "mean_basin_volumes_Å3": {"Pd": 15.4, "Cu": 11.4, "Ag": 14.8}}, "structure": {"cell": {"a": 3.856, "b": 11.634, "c": 11.601}, "sites": [["Pd", "8i", 0, 0, 0.334], ["Pd", "16m", 0, 0.1692, 0.1618], ["Cu", "8h", 0, 0.3296, 0], ["Ag", "4a", 0, 0, 0]], "relaxed_in": "r²SCAN", "starting_structure": "a calculated one from the Alexandria database"}, "ground_state": {"method": "r²SCAN", "program": "our DFT code", "energy_above_hull_meV_per_atom": 29, "magnetic_order": "none"}, "run_times": {"this_property": ["Our DFT code, r²SCAN single point with Bader charges (9 atoms, 648 k-points): 38 s on 4 vCPUs (AMD EPYC)."]}}